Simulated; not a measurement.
{"formula": "CuGa3As2Se2", "space_group": "P-4m2", "property": "point defect", "of": {"defect": "O on As's site"}, "method": {"name": "HSE06 supercell at one k-point, with the atoms held where r²SCAN left them after a search in PBEsol, and corrected for its size", "program": "VASP 6.6.1, with our DFT code for the band gap and the permittivities, our DFT code for the step to the valence-band top, and pydefect 0.10.1 for the correction", "known_error": "Twenty donors' levels were 0.13 eV from measured ones on average, but the eight deeper than 0.1 eV were 0.3 off and the worst 1.2. Any check of this hybrid's levels against measurement, here or in the notes, used r²SCAN's step from the supercell's highest filled level to the valence-band top. None was repeated with the hybrid's own step, which is used here. That step is calculated in our DFT code, and is taken to be the same in VASP."}, "notes": ["Charges from +1 to −1 were calculated, in a supercell of 64 atoms whose images lie 11.2 Å apart. There, at one mean-value k-point, away from Γ, VASP relaxed nine defect structures with PBEsol, and then, with r²SCAN, the best at each charge that the defect held. A relaxation stops, often at its first step in the second functional, once it is predicted to gain under 4 meV more in the first or 8 meV in the second, and that gain is counted. One that runs out of steps may have up to 50 meV left. The size correction (after Kumagai and Oba) uses a static permittivity of 11.5 to 12.3 by axis, from our DFT code's perturbation theory with r²SCAN. That functional gives this crystal a direct gap of only 0.30 eV, so the permittivity is a rough one, from a coarse k-mesh that avoids the points of high symmetry.", "Only the nearest neighbours are listed, so longer bonds may be left out.", "The remaining notes are on the crystal's structure and ground state.", "r²SCAN puts Cu's and Ag's filled d levels too high, so such a compound's gap is typically 0.6 to 1.1 eV too narrow, and can close."], "caution": "Some of these results are doubtful; see the notes after them.", "values": {"host_band_gap_eV": 0.97, "stable_charges": [0, -1], "further_charges_may_be_stable": true, "transition_levels": [{"charges": "0/-1", "above_valence_band_eV": null, "below_conduction_band_eV": null}]}, "structure": {"cell": {"a": 3.976, "c": 11.282}, "sites": [["Cu", "1a", 0, 0, 0], ["Ga", "1d", 0, 0, 0.5], ["Ga", "2f", 0.5, 0.5, 0.2484], ["As", "2g", 0, 0.5, 0.3737], ["Se", "2g", 0, 0.5, 0.8801]], "relaxed_in": "r²SCAN", "starting_structure": "a calculated one, made by putting other elements into a structure from the Materials Project or the Crystallography Open Database and relaxing it with the learned potential PET-OMat"}, "ground_state": {"method": "r²SCAN", "program": "our DFT code", "energy_above_hull_meV_per_atom": 9, "magnetic_order": "none"}, "notes_on_the_results": {"notes": ["VASP then ran HSE06 on two of the defect's structures and on the perfect cell, with the atoms held. Those are the states that were stable in r²SCAN or might become so, and the hybrid hasn't tested any other charge. The valence-band top is the perfect cell's highest level, moved by HSE06's own step from its k-point to the true top, and the gap of 1.0 eV is HSE06's by our DFT code. The step from the perfect cell's highest filled level to the valence-band top is 0.17 eV, by two HSE06 runs in our DFT code on r²SCAN's structures: the perfect supercell at its one k-point, and the crystal's own cell on a k-mesh. Having only one k-point shifts that level, usually downwards through the exact exchange, and counting the step from it cancels that error.", "A carrier that is widely spread in r²SCAN isn't shown to be localised in the hybrid. In so small a cell its exchange with itself and the size correction then make its level too deep, so that isn't settled. In our tests such acceptors came out 0.15 to 0.35 eV deeper than measured.", "As the Fermi level rises through the gap, the defect's charge goes from 0 to −1. (0/−1) isn't settled, and came out 0.57 eV above the valence-band top and 0.40 eV below the conduction-band bottom. No positive state was found to be stable in the gap.", "At a charge of 0, with one unpaired electron and 34% of the atoms' spin on three Ga, it has 4 Ga at 2.09 to 2.18 Å, where As had 4 Ga at 2.44 Å. At a charge of −1, it has 3 Ga at 1.91 to 2.32 Å, where As had 4 Ga at 2.44 Å (of which 1 Ga is now 2.67 Å away), and lies 0.7 Å off the site, and 2 Ga atoms have moved 0.6 to 0.7 Å towards the defect's site.", "The study in r²SCAN has this doubt. By a count of its electrons it could be a donor, but no run at a positive charge gave a state that is counted. r²SCAN's valence band lies above HSE06's, and may cover a donor level. So any level near that band may be wrong, and a positive charge may be stable."]}, "run_times": {"this_property": ["Our DFT code, r²SCAN single point (8 atoms, 50 k-points): 9 s on 4 vCPUs (AMD EPYC).", "Our DFT code, HSE06 single point with band energies, 2 runs (8 atoms, 147 k-points): 71 s (bands at 2 k-points) and 2.4 min (bands at 5 k-points) on 16 vCPUs (AMD EPYC).", "Our DFT code, HSE06 single point (8 atoms, 147 k-points): 47 s on 16 vCPUs (AMD EPYC).", "Our DFT code, r²SCAN single point with band energies (8 atoms, 150 k-points, bands at 4 k-points): 14 s on 4 vCPUs (AMD EPYC).", "Our DFT code, r²SCAN DFPT permittivity and Born charges with their ground state (8 atoms, 50 k-points): 4.5 min on 4 vCPUs (AMD EPYC).", "Our DFT code, r²SCAN DFPT Γ-point phonons with their ground state (8 atoms, 50 k-points): 24 min on 4 vCPUs (AMD EPYC).", "pydefect, finite-size charge corrections, 9 runs: 2 s each on 4 vCPUs, summing to 18 s.", "Our DFT code, HSE06 single point of the perfect supercell for the step to the valence-band top (64 atoms, 1 k-point): 68 s on 16 vCPUs (Intel Xeon).", "Our DFT code, HSE06 single point with band edges for the step to the valence-band top (8 atoms, 147 k-points): 34 s on 16 vCPUs (Intel Xeon).", "Its runs, timed or not, include those on the perfect crystal, and the semilocal search for the defect's structures."]}}